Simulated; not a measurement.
{"formula": "Ba4La3F17", "space_group": "P1", "property": "point defect", "of": {"defect": "Ba vacancy", "site": ["Ba", "1a", 0.0385, 0.6337, 0.7905]}, "method": {"name": "HSE06 supercell at one k-point, with the atoms held where r²SCAN left them after a search in PBEsol, and corrected for its size", "program": "VASP 6.6.1, with our DFT code for the band gap and the permittivities, and pydefect 0.10.1 for the correction", "known_error": "This sort of defect wasn't checked systematically, but donors' levels deeper than 0.1 eV were 0.3 eV from measured ones on average, and anion vacancies' 0.5 eV; it binds localised holes less deeply than our study in r²SCAN, by up to 2 eV in the widest gaps."}, "notes": ["Only the nearest neighbours are listed, so longer bonds may be left out.", "The remaining notes are on the crystal's structure and ground state.", "The gap of a halide in r²SCAN is typically 25 to 35% too narrow, by our tests."], "caution": "Some of these results are doubtful; see the notes after them.", "structure": {"cell": {"a": 9.575, "b": 9.58, "c": 9.618, "alpha": 73.19, "beta": 72.69, "gamma": 72.92}, "sites": [["Ba", "1a", 0, 0, 0], ["Ba", "1a", 0.0385, 0.6337, 0.7905], ["Ba", "1a", 0.4296, 0.8388, 0.6953], ["Ba", "1a", 0.4717, 0.473, 0.4725], ["Ba", "1a", 0.6248, 0.7884, 0.0478], ["Ba", "1a", 0.6755, 0.4254, 0.8497], ["Ba", "1a", 0.7802, 0.0441, 0.6344], ["Ba", "1a", 0.8422, 0.6804, 0.425], ["La", "1a", 0.1157, 0.2763, 0.5822], ["La", "1a", 0.1969, 0.8938, 0.3498], ["La", "1a", 0.2624, 0.5638, 0.1227], ["La", "1a", 0.3387, 0.2129, 0.9074], ["La", "1a", 0.5791, 0.1249, 0.2713], ["La", "1a", 0.9097, 0.3534, 0.1942], ["F", "1a", 0.0092, 0.5758, 0.116], ["F", "1a", 0.0648, 0.2899, 0.9604], ["F", "1a", 0.0849, 0.7787, 0.2252], ["F", "1a", 0.1178, 0.0472, 0.5296], ["F", "1a", 0.1815, 0.4914, 0.3946], ["F", "1a", 0.1888, 0.762, 0.9057], ["F", "1a", 0.2053, 0.3045, 0.1642], ["F", "1a", 0.2261, 0.0891, 0.7778], ["F", "1a", 0.2441, 0.3903, 0.6911], ["F", "1a", 0.2735, 0.992, 0.0828], ["F", "1a", 0.2805, 0.7198, 0.5664], ["F", "1a", 0.3502, 0.4618, 0.9009], ["F", "1a", 0.3792, 0.6889, 0.2481], ["F", "1a", 0.3842, 0.199, 0.4781], ["F", "1a", 0.4348, 0.9413, 0.3254], ["F", "1a", 0.4749, 0.6575, 0.9536], ["F", "1a", 0.4844, 0.3915, 0.19], ["F", "1a", 0.518, -0.0018, 0.8255], ["F", "1a", 0.541, 0.149, 0.03], ["F", "1a", 0.5613, 0.2816, 0.7122], ["F", "1a", 0.5984, 0.5975, 0.5995], ["F", "1a", 0.6526, 0.9442, 0.4826], ["F", "1a", 0.6977, 0.2483, 0.3842], ["F", "1a", 0.7101, 0.566, 0.2821], ["F", "1a", 0.7242, 0.748, 0.7438], ["F", "1a", 0.7579, 0.9072, 0.1907], ["F", "1a", 0.7814, 0.2275, 0.0888], ["F", "1a", 0.8076, 0.5287, 0.9924], ["F", "1a", 0.8703, 0.8792, 0.8751], ["F", "1a", 0.8996, 0.1917, 0.7596], ["F", "1a", 0.9351, 0.4864, 0.6631], ["F", "1a", 0.9318, 0.3595, 0.4335], ["F", "1a", 0.9867, 0.0822, 0.2741], ["F", "1a", 0.9857, 0.8138, 0.5294]], "relaxed_in": "r²SCAN", "starting_structure": "a guess, made by putting other elements into another crystal's structure, and relaxing or resizing it with learned potentials"}, "values": {"host_band_gap_eV": 8.28, "stable_charges": [0, -1, -2], "transition_levels": [{"charges": "0/-1", "above_valence_band_eV": 0.64, "below_conduction_band_eV": 7.64}, {"charges": "-1/-2", "above_valence_band_eV": 1.34, "below_conduction_band_eV": 6.93}]}, "ground_state": {"method": "r²SCAN", "program": "our DFT code", "energy_above_hull_meV_per_atom": 0, "magnetic_order": "none"}, "notes_on_the_results": {"notes": ["Charges from +2 to −2 were calculated, in a supercell of 48 atoms whose images lie 9.6 Å apart. There, at one mean-value k-point, away from Γ, VASP relaxed 53 defect structures with PBEsol, and then, with r²SCAN, the best at each charge that the defect held. A relaxation stops, often at its first step in the second functional, once it is predicted to gain under 4 meV more in the first or 8 meV in the second, and that gain is counted. One that runs out of steps may have up to 50 meV left. The size correction (after Kumagai and Oba) uses a static permittivity of 13.8 to 17.8 by axis. Of three sites it is on the one that is lowest at a charge of −2, by 0.10 and 0.14 eV in PBEsol. Its other charges were started only there, and on another site its levels may differ. Of the eight sites that Ba has, only three were calculated.", "VASP then ran HSE06 on two of the defect's structures and on the perfect cell, with the atoms held. Those are the states that were stable in r²SCAN or might become so. The valence-band top is the perfect cell's highest level, moved by r²SCAN's step from its k-point to the true top, and the gap of 8.3 eV is HSE06's by our DFT code.", "A hybrid can put a charge's structures and spins in another order than r²SCAN does, and tends to favour bonds between anions. So any other one that r²SCAN had relaxed was to be repeated too, if by r²SCAN's differences of energy it would come within 0.2 eV of being stable in HSE06, within 0.5 eV at a charge that HSE06 hadn't yet run, or within 0.8 eV where it has more such bonds than r²SCAN's choice. That added two runs, at a charge of 0. By those, the charge of 0 comes out stable too.", "As the Fermi level rises through the gap, the defect's charge goes from 0 to −1, then −2. (0/−1) lies 0.64 eV above the valence-band top and 7.64 eV below the conduction-band bottom. (−1/−2) lies 1.34 eV above the valence-band top and 6.93 eV below the conduction-band bottom. No positive state was found to be stable in the gap.", "Counting from the valence-band top, the study from r²SCAN's energies, in the same gap, has (0/−1) not settled; (−1/−2) at 2.61 eV. That study's energy at a charge of −1 isn't plain r²SCAN's, whose self-interaction tends to spread a carrier. The trapped hole's energy is taken from its orbital, as calculated in the same structure without that carrier.", "At a charge of −2, its 10 nearest F (at first 2.62 to 3.20 Å away) move by 0.1 to 0.4 Å outwards. At a charge of −1, with one unpaired electron and 98% of the atoms' spin on two F, its 10 nearest F (at first 2.62 to 3.20 Å away) move by up to 0.4 Å outwards and 0.5 Å inwards. At a charge of 0, one F atom nearby moves 2.2 Å, and then has 1 F at 1.65 Å, while one other F atom moves 1.3 Å towards the site.", "At a charge of 0, HSE06 leaves a force of 1.0 eV/Å, net of any in the perfect cell, on an atom, so that state might gain up to some tenths of an eV by relaxing. With self-interaction taken out, the study in r²SCAN traps a hole 2.61 eV from the valence-band top, at a charge of −1. Methods can differ by half an eV or more on such a carrier, even on one structure.", "At a charge of +2 and 0 at least one starting structure didn't settle, or rearranged the whole cell, and is left out. At a charge of 0 or above, the vacancy's holes can bond the anions around it in many ways. So further starting structures brought those anions together, or moved one towards the empty site. The most promising new structures, if any, were also relaxed in r²SCAN, and count where it finds them clearly lower. A still lower one isn't ruled out. Much of the conduction-band bottom lies on La, whose 4f levels r²SCAN misplaces, so the defect's levels are less sure than usual.", "HSE06 often makes so wide a gap too narrow, by a few tenths of an eV or, in the widest, by over 2 eV, so levels may lie further from one edge or both than is given, and one just inside the true gap may be missed."]}, "run_times": {"this_property": ["Our DFT code, r²SCAN single point (48 atoms, 12 k-points): 8 s on 16 vCPUs (AMD EPYC).", "Our DFT code, HSE06 single point with band energies (48 atoms, 8 k-points, bands at 1 k-point): 7.0 min on 32 vCPUs (Intel Xeon).", "Our DFT code, r²SCAN single point with band energies (48 atoms, 3×3×3 k-mesh, bands at 4 k-points): 21 s on 16 vCPUs (Intel Xeon).", "Our DFT code, r²SCAN DFPT Γ-point phonons, permittivity and Born charges with their ground state (48 atoms, 12 k-points, further k-points of its own for the field's response): 6.0 min on 16 vCPUs (Intel Xeon).", "pydefect, finite-size charge corrections, 42 runs: 2 to 4 s each on 4 vCPUs, summing to 1.8 min.", "Its runs, timed or not, include those on the perfect crystal, and the semilocal search for the defect's structures."]}}